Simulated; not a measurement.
{"formula": "LaRhGe2", "space_group": "Immm", "property": "plasma frequency and Fermi velocity", "method": {"name": "r²SCAN", "program": "The DFT code and BoltzTraP2 26.3.1", "known_error": "In our tests on 28 metals, its plasma frequencies missed the measured ones by 13% in the median and were mostly too high, most of all in the magnets Fe and FeSn, at 1.7 and 2.6 times the measured."}, "notes": ["BoltzTraP2 interpolated the bands from 793 irreducible k-points. The sums over the Fermi surface are at 300 K, without spin–orbit coupling. The plasma frequency is Drude's, unscreened. All electrons are taken to have one mean free path λ, which isn't calculated. Correlations that make electrons heavier are left out."], "structure": {"cell": {"a": 4.446, "b": 9.048, "c": 16.286}, "sites": [["La", "4g", 0, 0.24, 0], ["La", "4i", 0, 0, 0.2085], ["Rh", "8l", 0, 0.2452, 0.3524], ["Ge", "4i", 0, 0, 0.4213], ["Ge", "4j", 0.5, 0, 0.0771], ["Ge", "8l", 0, 0.3455, 0.1958]], "relaxed_in": "r²SCAN", "starting_structure": "a calculated one from the Alexandria database"}, "values": {"plasma_frequency_eV": 2.8, "rms_fermi_velocity_1e5_m_per_s": 4.14, "resistivity_times_mean_free_path_1e-16_ohm_m2": 28.0, "lowest_plasma_frequency_eV": 1.5, "highest_plasma_frequency_eV": 4.28, "resistivity_times_mean_free_path_along_best_axis_1e-16_ohm_m2": 12.9, "resistivity_times_mean_free_path_along_worst_axis_1e-16_ohm_m2": 76.8}, "ground_state": {"method": "r²SCAN", "program": "dft", "energy_above_hull_meV_per_atom": 41, "magnetic_order": "none"}, "notes_on_the_results": {"notes": ["The plasma frequency is 4.28 eV along a, 1.74 along c and 1.50 along b, with a root mean square of 2.80. On their own k-mesh, these sums have 0.36 states per eV and atom at the Fermi level.", "The resistivity times λ is 12.9 × 10⁻¹⁶ Ω m² along a, 60.4 along c and 76.8 along b, with a harmonic mean of 28.0.", "The remaining notes are on the crystal's structure and ground state.", "The crystal lies 41 meV per atom above another structure of this formula, one from the Materials Project in space group Cmcm."]}, "run_times": {"this_property": ["r²SCAN single point with band energies, 7 runs (16 atoms, 135 k-points): from 16 s (bands at 123 k-points) to 1.7 min (bands at 793 k-points) on 16 vCPUs, summing to 6.1 min.", "BoltzTraP2, band interpolation and Boltzmann transport, 4 runs (16 atoms, 7 bands): from 3 s (123 irreducible k-points) to 5 s (793 irreducible k-points) on 4 vCPUs (AMD EPYC), summing to 16 s.", "Together these used 99 vCPU-minutes."]}}